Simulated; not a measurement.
{"formula": "SrZnGa", "space_group": "Imm2", "property": "Bader charges", "method": {"name": "r²SCAN, with Bader's analysis of the density", "program": "our DFT code", "known_error": "In our tests on over 100 crystals, our DFT code's and VASP's mean charges of an element differed by 0.01 e in the median, and by about 0.3 e at most, in perchlorates, where our DFT code's match a calculation with all the electrons."}, "notes": ["A Bader charge is not an oxidation state: in a salt it's usually smaller, and in an alloy it also counts how the atoms share the space.", "Our own script averages the atoms' charges, and gives any maximum of the density on a bond between two like atoms of a non-metal or metalloid to those atoms.", "Electrons between the atoms, as in an electride, count as an atom's unless the density has a maximum there."], "structure": {"cell": {"a": 4.628, "b": 7.661, "c": 7.956}, "sites": [["Sr", "2a", 0, 0, 0], ["Sr", "2b", 0, 0.5, 0.0758], ["Zn", "4d", 0, 0.2067, 0.373], ["Ga", "4d", 0, 0.3101, 0.7068]], "relaxed_in": "r²SCAN", "starting_structure": "a calculated one from the Open Quantum Materials Database"}, "values": {"mean_charges_e": {"Sr": 1.31, "Zn": -0.53, "Ga": -0.78}, "mean_basin_volumes_Å3": {"Sr": 19.7, "Zn": 23.9, "Ga": 26.8}}, "ground_state": {"method": "r²SCAN", "program": "our DFT code", "energy_above_hull_meV_per_atom": 0, "magnetic_order": "none"}, "run_times": {"this_property": ["Our DFT code, r²SCAN single point with Bader charges (6 atoms, 720 k-points): 27 s on 4 vCPUs (AMD EPYC)."]}}